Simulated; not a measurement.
{"formula": "LiAgRhCl6", "space_group": "P-31c", "property": "magnetic ground state among collinear orders", "method": {"name": "r²SCAN", "program": "dft", "known_error": "On oxides and halides that come out as metals without a U in our tests, it told rightly whether a magnet has a net moment or is an antiferromagnet in 25 of 44, and gave moments to 32 of 38 that have no magnetic order. Its competing phases and elements may have used any of our builds. Put on one zero, their energies agreed within 0.13 meV per atom in nine of ten, but about one magnetic run in fifty ended in another state."}, "notes": ["The moments are spins alone, and a site's is that within a sphere whose radius is about 0.4 of its atom's shortest bond. That holds only a third to three quarters of a 4d or 5d ion's spin.", "Without a U, r²SCAN can turn an insulating oxide or halide with moments into a metal.", "r²SCAN can give a metal moments that are too large, or that the real one lacks, and can choose the wrong order."], "caution": "Some of these results are doubtful; see the notes after them.", "structure": {"cell": {"a": 6.198, "c": 11.417}, "sites": [["Li", "2c", "1/3", "2/3", 0.25], ["Ag", "2b", 0, 0, 0], ["Rh", "2d", "2/3", "1/3", 0.25], ["Cl", "12i", 0.0196, 0.3666, 0.6313]], "relaxed_in": "r²SCAN", "starting_structure": "a calculated one from the Alexandria database"}, "values": {"magnetic_order": "ferromagnetic", "kind_of_order_is_decided_in_this_method": true, "net_moment_μB_per_formula_unit": 0.99, "magnetisation_T": 0.061, "site_moments_μB": {"Ag": 0.16, "Rh": 0.36, "Cl": 0.06}, "spin_polarisation_at_fermi_level_percent": -67, "list_of_orders": [{"order": "parallel spins", "energy_meV_per_magnetic_atom": 0}, {"order": "spins opposed in all of the Rh–Rh pairs at 6.74 Å (no moment on Ag and 0.2 μB on Rh)", "energy_meV_per_magnetic_atom": 19.8}, {"order": "no moments", "energy_meV_per_magnetic_atom": 22}]}, "ground_state": {"method": "r²SCAN", "program": "dft", "energy_above_hull_meV_per_atom": 36}, "notes_on_the_results": {"notes": ["By their coarse meshes of k-points, the list's energies can be several meV off.", "The polarisation is averaged over about 0.1 eV, and is negative since it favours the minority spin.", "This is the lowest state found from 12 collinear starts. The list's distances and energies, per Rh, are from rougher runs with fewer k-points, on the structure relaxed from parallel spins. With the full k-points, and relaxed only where that promised a gain, the best other state lies 20 meV per Rh higher.", "The Ag and Rh ions lie on a symmetry axis and, by a rough count from the net moment, may have their d level partly filled. Uniform strains that split it led to no clearly lower state, but no run started from a Jahn–Teller distortion that alternates from ion to ion. So r²SCAN could have missed a gap that needs such a distortion, or an order of the orbitals or charges.", "The majority spin has a gap of 1.79 eV, with the Fermi level within 0.05 eV of its lower edge.", "The ground state leaves out spin–orbit coupling, which is strong on Rh, and can change or remove the moments, and with them the order and any gap."]}}